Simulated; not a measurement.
{"series": "cyclo[CH2CH2CH2CH2CH2CH2]* → cyclo[CH2CH2CH2CH2CH2CH]* + H*, on the clean faces of conductors", "what_changes": "the face", "about": "These values are gathered from the members' own records, and the series may have further members that aren't given here. A pair of members is compared in the methods that have both. The methods disagree on it if two put it in opposite orders, each by more than any stated margin, and it's otherwise too close to tell if one is within that margin. Signs are counted likewise. A percentage is null where the mean size is within the margin. Agreement between methods doesn't show that they're right.", "quantities": [{"quantity": "the reaction's energy, in eV", "methods_and_checks": ["Plane-wave PAW DFT. rev-vdW-DF2 made the structures and vibrations, from starts that learned potentials proposed, and r²SCAN+rVV10, optB88-vdW and RPBE are single points on those structures. optB88-vdW is close kin to rev-vdW-DF2, so their agreement shows little, and RPBE has no dispersion, so it binds large fragments too weakly. A star marks what is adsorbed. Each fragment is alone in its cell on a clean face, where a film that grows is crowded and rough. Energies are electronic, with no zero-point energy unless they say so. Against 9 binding energies of H, O and small molecules on Ru, Rh and Ir, derived from measurements, the mean absolute error was 0.33 eV (29% of the mean size) in rev-vdW-DF2, 0.49 (43%) in r²SCAN+rVV10, 0.33 (29%) in optB88-vdW and 0.29 (25%) in RPBE. In rev-vdW-DF2, all of them were too strong. RPBE's error is mostly that of NH₃ and two alkanes, which it binds too weakly or not at all. In rev-vdW-DF2, 7 differences between them of over 0.2 eV (0.61 on average) were 25% off, and 100% had the right sign. So rev-vdW-DF2 missed our pass mark (0.2 eV and 25%, with differences under 50% off and 85% right in sign). Trends between faces are barely tested. No measured case had a halogen, a precursor or a large ligand, or was on Mo or a compound."], "members": [{"member": "Al₃Ti(110)", "rev-vdW-DF2": 0.55, "r²SCAN+rVV10": 0.61, "optB88-vdW": 0.56, "RPBE": 0.92}, {"member": "C49-TiSi₂(021)", "rev-vdW-DF2": -0.44, "r²SCAN+rVV10": -0.6, "optB88-vdW": -0.35, "RPBE": 0.15}, {"member": "C54-TiSi₂(111)", "rev-vdW-DF2": 0.09, "r²SCAN+rVV10": 0.03, "optB88-vdW": 0.17, "RPBE": 0.4}, {"member": "C54-TiSi₂(131)", "rev-vdW-DF2": 0.24, "r²SCAN+rVV10": 0.24, "optB88-vdW": 0.29, "RPBE": 0.47}, {"member": "Co(0001)", "rev-vdW-DF2": 0.25, "r²SCAN+rVV10": 0.17, "optB88-vdW": 0.39, "RPBE": 0.76}, {"member": "CsCl-type RuSi(110)", "rev-vdW-DF2": 0.53, "r²SCAN+rVV10": 0.56, "optB88-vdW": 0.51, "RPBE": 0.91}, {"member": "Cu(111)", "rev-vdW-DF2": 0.96, "r²SCAN+rVV10": 0.82, "optB88-vdW": 1.03, "RPBE": 1.33}, {"member": "Ir(100)", "rev-vdW-DF2": -0.34, "r²SCAN+rVV10": -0.49, "optB88-vdW": -0.23, "RPBE": 0.05}, {"member": "Ir(111)", "rev-vdW-DF2": -0.11, "r²SCAN+rVV10": -0.24, "optB88-vdW": -0.03, "RPBE": 0.28}, {"member": "Ir(211)", "rev-vdW-DF2": -0.64, "r²SCAN+rVV10": -0.81, "optB88-vdW": -0.52, "RPBE": -0.44}, {"member": "Mo(110)", "rev-vdW-DF2": -0.35, "r²SCAN+rVV10": -0.45, "optB88-vdW": -0.24, "RPBE": -0.13}, {"member": "Mo(111)", "rev-vdW-DF2": -0.3, "r²SCAN+rVV10": -0.47, "optB88-vdW": -0.21, "RPBE": 0.03}, {"member": "Mo(321)", "rev-vdW-DF2": -0.77, "r²SCAN+rVV10": -0.92, "optB88-vdW": -0.68, "RPBE": -0.73}, {"member": "Mo₃Si(110)", "rev-vdW-DF2": 0.21, "r²SCAN+rVV10": 0.19, "optB88-vdW": 0.31, "RPBE": 0.62}, {"member": "Mo₅Si₃(110)", "rev-vdW-DF2": -0.17, "r²SCAN+rVV10": -0.24, "optB88-vdW": -0.1, "RPBE": -0.11}, {"member": "Ni(111)", "rev-vdW-DF2": 0.25, "r²SCAN+rVV10": 0.27, "optB88-vdW": 0.33, "RPBE": 0.69}, {"member": "Pt(111)", "rev-vdW-DF2": -0.1, "r²SCAN+rVV10": -0.28, "optB88-vdW": 0.0, "RPBE": 0.27}, {"member": "Rh(100)", "rev-vdW-DF2": -0.06, "r²SCAN+rVV10": -0.19, "optB88-vdW": 0.04, "RPBE": 0.38}, {"member": "Rh(111)", "rev-vdW-DF2": 0.04, "r²SCAN+rVV10": -0.07, "optB88-vdW": 0.13, "RPBE": 0.44}, {"member": "Rh(211)", "rev-vdW-DF2": -0.18, "r²SCAN+rVV10": -0.3, "optB88-vdW": -0.08, "RPBE": -0.05}, {"member": "Ru(0001)", "rev-vdW-DF2": -0.12, "r²SCAN+rVV10": -0.24, "optB88-vdW": 0.06, "RPBE": 0.28}, {"member": "Ru(10-11)", "rev-vdW-DF2": -0.34, "r²SCAN+rVV10": -0.53, "optB88-vdW": -0.14, "RPBE": 0.28}, {"member": "Ru(10-15)", "rev-vdW-DF2": -0.34, "r²SCAN+rVV10": -0.45, "optB88-vdW": -0.22, "RPBE": -0.02}, {"member": "RuAl(100)", "rev-vdW-DF2": 0.1, "r²SCAN+rVV10": 0.31, "optB88-vdW": 0.03, "RPBE": 0.21}, {"member": "RuAl(110)", "rev-vdW-DF2": 0.11, "r²SCAN+rVV10": -0.1, "optB88-vdW": 0.33, "RPBE": 0.54}, {"member": "TiN(100)", "rev-vdW-DF2": 1.08, "r²SCAN+rVV10": 0.83, "optB88-vdW": 1.0, "RPBE": 1.26}, {"member": "TiSi(210)", "rev-vdW-DF2": 0.41, "r²SCAN+rVV10": 0.45, "optB88-vdW": 0.48, "RPBE": 0.84}, {"member": "Ti₅Si₃(0001)", "note": "cyclo[CH2CH2CH2CH2CH2CH2]* has no spin in r²SCAN+rVV10, which would make the slab a stronger magnet. Its energy includes rev-vdW-DF2's change with spin less the clean slab's, of -0.02 eV. cyclo[CH2CH2CH2CH2CH2CH2]* had the program's warning on its electronic state: unconfirmed state. cyclo[CH2CH2CH2CH2CH2CH]* has no spin in r²SCAN+rVV10, which would make the slab a stronger magnet. Its energy includes rev-vdW-DF2's change with spin less the clean slab's, of -0.03 eV. cyclo[CH2CH2CH2CH2CH2CH]* had the program's warning on its electronic state: unconfirmed state. H* has no spin in r²SCAN+rVV10, which would make the slab a stronger magnet. Its energy includes rev-vdW-DF2's change with spin less the clean slab's, of -0.03 eV. H* had the program's warning on its electronic state: changed order, unconfirmed state.", "rev-vdW-DF2": -1.74, "r²SCAN+rVV10": -1.91, "optB88-vdW": -1.58, "RPBE": -1.23}, {"member": "W(110)", "rev-vdW-DF2": -0.4, "r²SCAN+rVV10": -0.58, "optB88-vdW": -0.27, "RPBE": -0.21}, {"member": "hexagonal MoSi₂(10-11)", "rev-vdW-DF2": -0.27, "r²SCAN+rVV10": -0.45, "optB88-vdW": -0.21, "RPBE": 0.09}, {"member": "tetragonal MoSi₂(110)", "rev-vdW-DF2": 0.41, "r²SCAN+rVV10": 0.52, "optB88-vdW": 0.38, "RPBE": 0.79}, {"member": "tetragonal MoSi₂(112)", "rev-vdW-DF2": -0.75, "r²SCAN+rVV10": -0.89, "optB88-vdW": -0.74, "RPBE": -0.5}, {"member": "tetragonal WSi₂(112)", "rev-vdW-DF2": -0.85, "r²SCAN+rVV10": -1.01, "optB88-vdW": -0.84, "RPBE": -0.61}, {"member": "β-Mo₂N(001)", "rev-vdW-DF2": -0.13, "r²SCAN+rVV10": -0.17, "optB88-vdW": -0.04, "RPBE": 0.34}, {"member": "γ-TiAl(110)", "rev-vdW-DF2": 0.22, "r²SCAN+rVV10": 0.23, "optB88-vdW": 0.23, "RPBE": 0.43}], "agreement": {"margin": 0.05, "all methods but RPBE": {"on_each_member's_sign": {"agree": 26, "disagree": 3, "too_close_to_tell": 6}, "on_each_pair's_order": {"agree": 518, "disagree": 18, "too_close_to_tell": 59}}, "all methods": {"on_each_member's_sign": {"agree": 19, "disagree": 10, "too_close_to_tell": 6}, "on_each_pair's_order": {"agree": 489, "disagree": 46, "too_close_to_tell": 60}}, "r²SCAN+rVV10 against rev-vdW-DF2": {"on_each_member's_sign": {"agree": 32, "disagree": 1, "too_close_to_tell": 2}, "on_each_pair's_order": {"agree": 535, "disagree": 4, "too_close_to_tell": 56}, "mean_difference": -0.0917, "mean_absolute_difference_as_percent_of_the_mean_size": 30.1, "mean_absolute_difference_in_changes_between_members_as_percent_of_their_mean_size": 19.1}, "optB88-vdW against rev-vdW-DF2": {"on_each_member's_sign": {"agree": 28, "disagree": 1, "too_close_to_tell": 6}, "on_each_pair's_order": {"agree": 531, "disagree": 3, "too_close_to_tell": 61}, "mean_difference": 0.0783, "mean_absolute_difference_as_percent_of_the_mean_size": 22.7, "mean_absolute_difference_in_changes_between_members_as_percent_of_their_mean_size": 12.9}, "RPBE against rev-vdW-DF2": {"on_each_member's_sign": {"agree": 22, "disagree": 8, "too_close_to_tell": 5}, "on_each_pair's_order": {"agree": 512, "disagree": 28, "too_close_to_tell": 55}, "mean_difference": 0.334, "mean_absolute_difference_as_percent_of_the_mean_size": 84.3, "mean_absolute_difference_in_changes_between_members_as_percent_of_their_mean_size": 27.7}}}, {"quantity": "the barrier, as the rise from the reactants to the highest of them, the top and the products, in eV", "methods_and_checks": ["Plane-wave PAW DFT. rev-vdW-DF2 made the structures and vibrations, from starts that learned potentials proposed, and r²SCAN+rVV10, optB88-vdW and RPBE are single points on those structures. optB88-vdW is close kin to rev-vdW-DF2, so their agreement shows little, and RPBE has no dispersion, so it binds large fragments too weakly. A star marks what is adsorbed. Each fragment is alone in its cell on a clean face, where a film that grows is crowded and rough. Energies are electronic, with no zero-point energy unless they say so. Against 15 barriers of small molecules on Ru, Rh, Ir and NiAl, derived from measurements (three are those of functionals that match molecular beams, one of them RPBE), the mean absolute error was 0.41 eV (46% of the mean size) in rev-vdW-DF2, 0.50 (55%) in r²SCAN+rVV10, 0.35 (39%) in optB88-vdW and 0.16 (18%) in RPBE. On average rev-vdW-DF2 put the 7 from the gas 0.56 eV (77%) too low, the 5 splittings on the surface 0.29 eV (31%) too low and the 3 recombinations 0.28 eV (22%) too high. In rev-vdW-DF2, 29 differences between them of over 0.2 eV (0.87 on average) were 58% off, and 86% had the right sign. So rev-vdW-DF2 missed our pass mark (0.2 eV and 25%, with differences under 50% off and 85% right in sign). RPBE met it. Trends between faces are barely tested. No measured case had a halogen, a precursor or a large ligand, or was on Mo or a silicide."], "members": [{"member": "Al₃Ti(110)", "rev-vdW-DF2": 1.65, "r²SCAN+rVV10": 1.7, "optB88-vdW": 1.69, "RPBE": 1.93}, {"member": "C49-TiSi₂(021)", "rev-vdW-DF2": 1.4, "r²SCAN+rVV10": 1.38, "optB88-vdW": 1.49, "RPBE": 1.78}, {"member": "C54-TiSi₂(111)", "rev-vdW-DF2": 1.45, "r²SCAN+rVV10": 1.5, "optB88-vdW": 1.55, "RPBE": 1.71}, {"member": "C54-TiSi₂(131)", "rev-vdW-DF2": 0.91, "r²SCAN+rVV10": 0.97, "optB88-vdW": 0.96, "RPBE": 1.2}, {"member": "Co(0001)", "rev-vdW-DF2": 0.83, "r²SCAN+rVV10": 0.91, "optB88-vdW": 0.94, "RPBE": 1.18}, {"member": "CsCl-type RuSi(110)", "rev-vdW-DF2": 1.05, "r²SCAN+rVV10": 1.1, "optB88-vdW": 1.15, "RPBE": 1.3}, {"member": "Cu(111)", "rev-vdW-DF2": 1.45, "r²SCAN+rVV10": 1.38, "optB88-vdW": 1.53, "RPBE": 1.75}, {"member": "Ir(100)", "rev-vdW-DF2": 0.36, "r²SCAN+rVV10": 0.29, "optB88-vdW": 0.45, "RPBE": 0.55}, {"member": "Ir(111)", "rev-vdW-DF2": 0.62, "r²SCAN+rVV10": 0.58, "optB88-vdW": 0.71, "RPBE": 0.82}, {"member": "Ir(211)", "rev-vdW-DF2": 0.3, "r²SCAN+rVV10": 0.25, "optB88-vdW": 0.39, "RPBE": 0.48}, {"member": "Mo(110)", "rev-vdW-DF2": 0.68, "r²SCAN+rVV10": 0.7, "optB88-vdW": 0.78, "RPBE": 0.97}, {"member": "Mo(111)", "rev-vdW-DF2": 0.57, "r²SCAN+rVV10": 0.59, "optB88-vdW": 0.64, "RPBE": 0.78}, {"member": "Mo(321)", "rev-vdW-DF2": 0.59, "r²SCAN+rVV10": 0.56, "optB88-vdW": 0.7, "RPBE": 0.77}, {"member": "Mo₃Si(110)", "rev-vdW-DF2": 1.25, "r²SCAN+rVV10": 1.36, "optB88-vdW": 1.31, "RPBE": 1.59}, {"member": "Mo₅Si₃(110)", "note": "In DFT a rough band between a minimum of the reactants and one of the products showed no saddle above both, so the top is the highest minimum on it.", "rev-vdW-DF2": 1.0, "r²SCAN+rVV10": 1.05, "optB88-vdW": 1.08, "RPBE": 1.31}, {"member": "Ni(111)", "rev-vdW-DF2": 0.73, "r²SCAN+rVV10": 0.82, "optB88-vdW": 0.83, "RPBE": 1.05}, {"member": "Pt(111)", "rev-vdW-DF2": 0.66, "r²SCAN+rVV10": 0.58, "optB88-vdW": 0.77, "RPBE": 0.92}, {"member": "Rh(100)", "rev-vdW-DF2": 0.45, "r²SCAN+rVV10": 0.4, "optB88-vdW": 0.55, "RPBE": 0.71}, {"member": "Rh(111)", "rev-vdW-DF2": 0.64, "r²SCAN+rVV10": 0.62, "optB88-vdW": 0.74, "RPBE": 0.89}, {"member": "Rh(211)", "rev-vdW-DF2": 0.44, "r²SCAN+rVV10": 0.41, "optB88-vdW": 0.54, "RPBE": 0.5}, {"member": "Ru(0001)", "rev-vdW-DF2": 0.67, "r²SCAN+rVV10": 0.65, "optB88-vdW": 0.79, "RPBE": 0.97}, {"member": "Ru(10-11)", "rev-vdW-DF2": 0.56, "r²SCAN+rVV10": 0.56, "optB88-vdW": 0.65, "RPBE": 0.79}, {"member": "Ru(10-15)", "rev-vdW-DF2": 0.38, "r²SCAN+rVV10": 0.38, "optB88-vdW": 0.47, "RPBE": 0.75}, {"member": "RuAl(100)", "rev-vdW-DF2": 1.4, "r²SCAN+rVV10": 1.42, "optB88-vdW": 1.5, "RPBE": 1.66}, {"member": "RuAl(110)", "rev-vdW-DF2": 0.69, "r²SCAN+rVV10": 0.68, "optB88-vdW": 0.8, "RPBE": 0.93}, {"member": "TiN(100)", "rev-vdW-DF2": 1.49, "r²SCAN+rVV10": 1.46, "optB88-vdW": 1.55, "RPBE": 1.93}, {"member": "TiSi(210)", "rev-vdW-DF2": 1.13, "r²SCAN+rVV10": 1.23, "optB88-vdW": 1.21, "RPBE": 1.47}, {"member": "Ti₅Si₃(0001)", "note": "cyclo[CH2CH2CH2CH2CH2CH2]* has no spin in r²SCAN+rVV10, which would make the slab a stronger magnet. Its energy includes rev-vdW-DF2's change with spin less the clean slab's, of -0.02 eV. cyclo[CH2CH2CH2CH2CH2CH2]* had the program's warning on its electronic state: unconfirmed state. cyclo[CH2CH2CH2CH2CH2CH]* has no spin in r²SCAN+rVV10, which would make the slab a stronger magnet. Its energy includes rev-vdW-DF2's change with spin less the clean slab's, of -0.03 eV. cyclo[CH2CH2CH2CH2CH2CH]* had the program's warning on its electronic state: unconfirmed state. H* has no spin in r²SCAN+rVV10, which would make the slab a stronger magnet. Its energy includes rev-vdW-DF2's change with spin less the clean slab's, of -0.03 eV. H* had the program's warning on its electronic state: changed order, unconfirmed state. The top has no spin in r²SCAN+rVV10, which would make the slab a stronger magnet. Its energy includes rev-vdW-DF2's change with spin less the clean slab's, of -0.02 eV. The top had the program's warning on its electronic state: unconfirmed state.", "rev-vdW-DF2": 0.44, "r²SCAN+rVV10": 0.4, "optB88-vdW": 0.58, "RPBE": 0.8}, {"member": "W(110)", "rev-vdW-DF2": 0.66, "r²SCAN+rVV10": 0.64, "optB88-vdW": 0.76, "RPBE": 0.92}, {"member": "hexagonal MoSi₂(10-11)", "rev-vdW-DF2": 1.52, "r²SCAN+rVV10": 1.54, "optB88-vdW": 1.65, "RPBE": 1.83}, {"member": "tetragonal MoSi₂(110)", "rev-vdW-DF2": 1.04, "r²SCAN+rVV10": 1.14, "optB88-vdW": 1.13, "RPBE": 1.16}, {"member": "tetragonal MoSi₂(112)", "rev-vdW-DF2": 1.35, "r²SCAN+rVV10": 1.33, "optB88-vdW": 1.47, "RPBE": 1.44}, {"member": "tetragonal WSi₂(112)", "rev-vdW-DF2": 1.3, "r²SCAN+rVV10": 1.28, "optB88-vdW": 1.41, "RPBE": 1.56}, {"member": "β-Mo₂N(001)", "rev-vdW-DF2": 0.7, "r²SCAN+rVV10": 0.73, "optB88-vdW": 0.8, "RPBE": 1.06}, {"member": "γ-TiAl(110)", "note": "The minimum just after the top lies 0.21 eV below the products apart, so the way back from there is that much higher.", "rev-vdW-DF2": 1.48, "r²SCAN+rVV10": 1.51, "optB88-vdW": 1.56, "RPBE": 1.74}], "agreement": {"margin": 0.05, "all methods but RPBE": {"on_each_member's_sign": {"agree": 35, "disagree": 0}, "on_each_pair's_order": {"agree": 518, "disagree": 1, "too_close_to_tell": 76}}, "all methods": {"on_each_member's_sign": {"agree": 35, "disagree": 0}, "on_each_pair's_order": {"agree": 503, "disagree": 7, "too_close_to_tell": 85}}, "r²SCAN+rVV10 against rev-vdW-DF2": {"on_each_member's_sign": {"agree": 35, "disagree": 0}, "on_each_pair's_order": {"agree": 521, "disagree": 0, "too_close_to_tell": 74}, "mean_difference": 0.00743, "mean_absolute_difference_as_percent_of_the_mean_size": 4.7, "mean_absolute_difference_in_changes_between_members_as_percent_of_their_mean_size": 12.7}, "optB88-vdW against rev-vdW-DF2": {"on_each_member's_sign": {"agree": 35, "disagree": 0}, "on_each_pair's_order": {"agree": 534, "disagree": 0, "too_close_to_tell": 61}, "mean_difference": 0.094, "mean_absolute_difference_as_percent_of_the_mean_size": 10.3, "mean_absolute_difference_in_changes_between_members_as_percent_of_their_mean_size": 4.9}, "RPBE against rev-vdW-DF2": {"on_each_member's_sign": {"agree": 35, "disagree": 0}, "on_each_pair's_order": {"agree": 517, "disagree": 2, "too_close_to_tell": 76}, "mean_difference": 0.267, "mean_absolute_difference_as_percent_of_the_mean_size": 29.4, "mean_absolute_difference_in_changes_between_members_as_percent_of_their_mean_size": 19.3}}}]}